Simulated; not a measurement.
{"formula": "BaNi2S3", "space_group": "P4_12_12", "property": "band gap under pressure", "method": {"name": "r²SCAN, from cells of slightly less and more volume with the shape and atoms relaxed, at 0 K", "program": "dft", "known_error": "In our tests of r²SCAN on nine mostly stiff crystals without moments, the gap's dE/d ln V was on average 1.0 eV from the measured one and its dE/dP 7 meV per GPa, though a soft crystal's error per GPa can be many times that."}, "caution": "Some of these results are doubtful; see the notes after them.", "structure": {"cell": {"a": 6.503, "c": 11.927}, "sites": [["Ba", "4a", 0.1742, 0.1742, 0], ["Ni", "8b", 0.0096, 0.2522, 0.3749], ["S", "4a", 0.7407, 0.7407, 0], ["S", "8b", 0.1697, 0.2586, 0.7396]], "relaxed_in": "r²SCAN", "starting_structure": "a guess, made by putting other elements into another crystal's structure, and relaxing or resizing it with learned potentials"}, "values": {"gap_slope_with_pressure_meV_per_GPa": 40.3, "gap_slope_with_log_volume_eV": -2.37, "least_direct_gap_slope_with_log_volume_eV": null, "hydrostatic_bulk_modulus_GPa": 58.9}, "ground_state": {"method": "r²SCAN", "program": "dft", "energy_above_hull_meV_per_atom": 36, "band_gap_eV": 0.52, "magnetic_order": "none"}, "notes_on_the_results": {"notes": ["With 2% less and more volume (steps of 0.02 in ln V), and the shape and atoms relaxed, the pressure changes by +1.23 and −1.13 GPa, which is a bulk modulus of 58.9 GPa. Each 1% of volume changes a by 0.34% and c by 0.32%.", "The r²SCAN gap changes by +47 meV when squeezed and by −47 meV when stretched, so dE/d ln V is −2.37 eV and dE/dP is 40.3 meV per GPa.", "The least direct gap changes by +54 meV when squeezed and by −64 meV when stretched. Those make no single slope. The squeezed side alone gives a dE/d ln V of −2.72 eV and the stretched side −3.20, and neither counts as a result.", "The remaining notes are on the crystal's structure and ground state.", "At its size, the gap in r²SCAN is typically 20 to 40% too narrow, by our tests, and can be under half the real one."]}, "run_times": {"this_property": ["r²SCAN relaxation in a fixed cell, 5 runs (24 atoms, 72 k-points): from 17 s (1 step) to 27 s (4 steps) on 16 vCPUs (AMD EPYC), summing to 1.7 min.", "r²SCAN single point with band energies, 3 runs (24 atoms, 72 k-points, bands at 48 k-points): 24 to 30 s each on 16 vCPUs (AMD EPYC), summing to 81 s.", "Together these used 49 vCPU-minutes."]}}